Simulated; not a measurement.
{"material": "monolayer SnSe on Pd(110)", "family": "contacts to monolayer semiconductors", "design": {"channel": "SnSe", "contact": "Pd", "face": "(110)"}, "system": "monolayer SnSe on Pd(110)", "channel": "SnSe", "contact": "Pd", "contact_structure": "fcc", "contact_face": "(110)", "method": "One unstrained sheet on a slab of the contact, relaxed in r²SCAN+rVV10 by our DFT code, with 0.1 eV of Gaussian smearing, from a structure that the learned potential PET-MAD had chosen and relaxed. The free sheet's HSE06 band edges, with spin–orbit shifts from r²SCAN in VASP, are placed by the electrostatic potential at the sheet's innermost atoms. The values are the cells' weighted mean.", "check_against_measurements": {"summary": "Against published spectra of 18 monolayers on clean conductors (such as those of Bruix et al.), hole barriers were 0.20 eV off (root mean square, and 0.64 at worst), and the change from one channel to another 0.13 eV off, while three monolayer transistors' electron barriers (Xing et al. and Liu et al.) were 0.16 to 0.63 eV under the calculated ones. The change from one contact to another is much less sure: in those spectra it was 0.23 eV off, no better than predicting no change (0.20), and in devices, mostly of thicker flakes that were calculated as one sheet, it was 0.34 eV off against 0.42, a gain that rests on one laboratory's series, with only 5 of 14 large calculated changes measured at half their size or more. One more measured contact gave no result, as its relaxation didn't settle. A later comparison, with one spectrum each of MoSSe, WSSe, PtTe₂, phosphorene, arsenene and PbI₂ (such as that of Sakano et al.), was worse: their hole barriers were 0.38 eV off (0.73 for phosphorene), and a change of channel 0.41 eV, against 0.73 for predicting none. Beyond those, only the dichalcogenides of Mo and W, PtSe₂, InSe and GaSe were compared. The other properties, the metallic compounds and most of the other contacts weren't.", "properties": {"electron barrier": {"bar": "missed, with an error of 0.23 eV in a change of contact in spectra, against 0.20 for predicting no change, though it met the bar in devices and, over all the spectra, for a change of channel", "least_change_taken_as_resolved": "0.45 eV"}, "hole barrier": {"bar": "missed, with an error of 0.23 eV in a change of contact in spectra, against 0.20 for predicting no change, though it met the bar in devices and, over all the spectra, for a change of channel", "least_change_taken_as_resolved": "0.45 eV"}}, "failed": {"a barrier's change between two contacts, against spectra": "an error in a change of 0.23 eV, against a bar of 0.40 and 0.20 for predicting no change, though it beat that against devices"}}, "limits": "This is an ideal, clean and static contact to an undoped sheet, unlike a metal that is evaporated straight onto one. The free sheet's edges are moved rigidly, which leaves out the contact's screening of the gap and the mixing of their states. Barriers read from transistors can be far lower. Only pure Fe, Co and Ni have spin, and no charge density wave is looked for, though a contact's free top layer can relax into one. The sheet can shift one thin slab's work function by up to about 0.3 eV.", "caution": "Some of these results are doubtful; see the notes after them.", "definitions": "The electron barrier is the sheet's conduction edge less the Fermi level, and the hole barrier the Fermi level less its valence edge. The spacing is between the two facing planes of atoms. The work of separation parts the two without letting either relax.", "free_sheet": {"structure": "puckered", "lattice_A": [4.163, 4.5], "ionisation_energy_eV": 4.752, "electron_affinity_eV": 3.206}, "values": {"electron_barrier_eV": 0.828, "hole_barrier_eV": 0.717, "work_function_of_slab_underside_eV": 4.874, "vacuum_level_change_on_adding_sheet_eV": -0.472, "rigid_work_of_separation_J_per_m2": 3.339, "spacing_between_outer_planes_A": 1.364}, "cells": [{"contact_thickness": "6 planes", "contact_strains": [0.0228, -0.0214], "area_A2": 149.88, "weight": 0.5, "values": {"electron_barrier_eV": 0.826, "hole_barrier_eV": 0.719, "work_function_of_slab_underside_eV": 4.843, "vacuum_level_change_on_adding_sheet_eV": -0.447, "rigid_work_of_separation_J_per_m2": 3.34, "spacing_between_outer_planes_A": 1.374}, "largest_force_eV_per_A": 0.006, "structure_from_learned_potential": {"cell_A": [[-8.326, 9.0, 0.0], [-12.489, -4.5, 0.0], [0.0, 0.0, 26.761]], "symbols": ["Sn", "Sn", "Se", "Se", "Sn", "Sn", "Se", "Se", "Sn", "Sn", "Se", "Se", "Sn", "Sn", "Se", "Se", "Sn", "Sn", "Se", "Se", "Sn", "Sn", "Se", "Se", "Sn", "Sn", "Se", "Se", "Sn", "Sn", "Se", "Se", "Pd", "Pd", "Pd", "Pd", "Pd", "Pd", "Pd", "Pd", "Pd", "Pd", "Pd", "Pd", "Pd", "Pd", "Pd", "Pd", "Pd", "Pd", "Pd", "Pd", "Pd", "Pd", "Pd", "Pd", "Pd", "Pd", "Pd", "Pd", "Pd", "Pd", "Pd", "Pd", "Pd", "Pd", "Pd", "Pd", "Pd", "Pd", "Pd", "Pd", "Pd", "Pd", "Pd", "Pd", "Pd", "Pd", "Pd", "Pd", "Pd", "Pd", "Pd", "Pd", "Pd", "Pd", "Pd", "Pd", "Pd", "Pd", "Pd", "Pd", "Pd", "Pd", "Pd", "Pd", "Pd", "Pd", "Pd", "Pd", "Pd", "Pd", "Pd", "Pd", "Pd", "Pd", "Pd", "Pd", "Pd", "Pd", "Pd", "Pd", "Pd", "Pd", "Pd", "Pd"], "positions_A": [[-30.108, 8.458, 15.088], [-28.007, 10.011, 18.812], [-30.093, 8.313, 17.818], [-27.502, 10.68, 16.23], [-26.141, 3.518, 16.003], [-24.042, 5.88, 18.711], [-26.052, 3.92, 18.621], [-23.499, 5.399, 16.094], [-26.166, 7.443, 15.082], [-23.801, 9.883, 18.093], [-25.688, 7.877, 17.826], [-23.928, 10.377, 15.394], [-21.602, 3.339, 16.116], [-19.444, 4.805, 19.76], [-21.515, 3.15, 18.851], [-19.376, 5.595, 17.211], [-21.516, 7.22, 15.188], [-19.811, 10.178, 18.218], [-21.641, 8.197, 17.79], [-19.296, 10.518, 15.494], [-18.582, 4.222, 15.057], [-15.593, 5.174, 18.888], [-17.34, 3.199, 19.417], [-15.726, 6.021, 16.148], [-17.856, 7.601, 16.035], [-15.68, 10.341, 18.705], [-17.663, 8.431, 18.563], [-15.554, 10.092, 15.992], [-13.983, 3.698, 15.139], [-11.422, 5.36, 18.585], [-13.56, 3.606, 17.872], [-11.517, 6.217, 16.011], [-9.797, 6.611, 13.898], [-6.872, 4.788, 14.195], [-3.174, 2.185, 13.959], [-0.069, -0.0, 13.861], [-11.591, 4.599, 14.094], [-7.903, 2.184, 13.85], [-4.733, 0.042, 13.75], [-16.158, 4.61, 14.038], [-12.59, 2.063, 13.806], [-9.6, 0.114, 13.943], [-6.235, -2.247, 13.85], [-17.418, 2.159, 13.897], [-14.344, 0.074, 13.818], [-10.95, -2.271, 13.938], [-2.363, -0.039, 12.45], [-7.428, 6.782, 12.468], [-16.695, -0.019, 12.476], [-13.382, -2.26, 12.461], [-12.2, 6.749, 12.448], [-8.926, 4.494, 12.422], [-5.633, 2.265, 12.441], [-8.647, -2.197, 12.492], [-13.721, 4.5, 12.468], [-10.368, 2.266, 12.413], [-7.148, -0.012, 12.467], [-18.415, 4.512, 12.417], [-15.152, 2.272, 12.433], [-11.882, -0.059, 12.414], [-3.271, 2.25, 11.089], [-12.489, -4.5, 11.089], [-17.545, 2.25, 11.089], [-14.274, 0.0, 11.089], [-4.758, 0.0, 11.089], [-9.813, 6.75, 11.089], [-6.542, 4.5, 11.089], [-9.516, 0.0, 11.089], [-6.245, -2.25, 11.089], [-11.3, 4.5, 11.089], [-8.029, 2.25, 11.089], [-11.003, -2.25, 11.089], [-16.058, 4.5, 11.089], [-12.787, 2.25, 11.089], [-16.653, 0.0, 9.692], [-13.382, -2.25, 9.692], [-18.437, 4.5, 9.692], [-15.166, 2.25, 9.692], [-5.65, 2.25, 9.692], [-2.379, 0.0, 9.692], [-7.434, 6.75, 9.692], [-10.408, 2.25, 9.692], [-7.137, 0.0, 9.692], [-12.192, 6.75, 9.692], [-8.921, 4.5, 9.692], [-11.895, 0.0, 9.692], [-8.624, -2.25, 9.692], [-13.679, 4.5, 9.692], [-17.545, 2.25, 8.268], [-14.274, 0.0, 8.268], [-11.003, -2.25, 8.268], [-16.058, 4.5, 8.268], [-6.542, 4.5, 8.268], [-3.271, 2.25, 8.268], [-12.489, -4.5, 8.268], [-11.3, 4.5, 8.268], [-8.029, 2.25, 8.268], [-4.758, 0.0, 8.268], [-9.813, 6.75, 8.268], [-12.787, 2.25, 8.268], [-9.516, 0.0, 8.268], [-6.245, -2.25, 8.268], [-18.437, 4.5, 7.0], [-15.166, 2.25, 7.0], [-11.895, 0.0, 7.0], [-8.624, -2.25, 7.0], [-7.434, 6.75, 7.0], [-16.653, 0.0, 7.0], [-13.382, -2.25, 7.0], [-12.192, 6.75, 7.0], [-8.921, 4.5, 7.0], [-5.65, 2.25, 7.0], [-2.379, 0.0, 7.0], [-13.679, 4.5, 7.0], [-10.408, 2.25, 7.0], [-7.137, 0.0, 7.0]]}, "structure_after_dft": {"cell_A": [[-8.326, 9.0, 0.0], [-12.489, -4.5, 0.0], [0.0, 0.0, 26.761]], "symbols": ["Sn", "Sn", "Se", "Se", "Sn", "Sn", "Se", "Se", "Sn", "Sn", "Se", "Se", "Sn", "Sn", "Se", "Se", "Sn", "Sn", "Se", "Se", "Sn", "Sn", "Se", "Se", "Sn", "Sn", "Se", "Se", "Sn", "Sn", "Se", "Se", "Pd", "Pd", "Pd", "Pd", "Pd", "Pd", "Pd", "Pd", "Pd", "Pd", "Pd", "Pd", "Pd", "Pd", "Pd", "Pd", "Pd", "Pd", "Pd", "Pd", "Pd", "Pd", "Pd", "Pd", "Pd", "Pd", "Pd", "Pd", "Pd", "Pd", "Pd", "Pd", "Pd", "Pd", "Pd", "Pd", "Pd", "Pd", "Pd", "Pd", "Pd", "Pd", "Pd", "Pd", "Pd", "Pd", "Pd", "Pd", "Pd", "Pd", "Pd", "Pd", "Pd", "Pd", "Pd", "Pd", "Pd", "Pd", "Pd", "Pd", "Pd", "Pd", "Pd", "Pd", "Pd", "Pd", "Pd", "Pd", "Pd", "Pd", "Pd", "Pd", "Pd", "Pd", "Pd", "Pd", "Pd", "Pd", "Pd", "Pd", "Pd", "Pd", "Pd", "Pd"], "positions_A": [[-30.815, 8.313, 14.792], [-28.689, 9.947, 18.882], [-30.562, 8.308, 17.675], [-27.364, 10.763, 16.672], [-26.738, 3.417, 15.956], [-24.692, 5.793, 18.429], [-26.701, 3.927, 18.538], [-24.066, 5.258, 15.816], [-26.412, 8.134, 14.57], [-24.52, 9.7, 17.969], [-26.276, 7.691, 17.4], [-24.029, 10.311, 15.328], [-22.16, 3.307, 16.041], [-19.943, 4.873, 19.733], [-21.944, 3.157, 18.792], [-19.856, 5.52, 17.133], [-21.671, 7.1, 15.087], [-20.433, 9.988, 18.226], [-22.234, 8.052, 17.657], [-19.678, 10.343, 15.57], [-18.792, 4.022, 15.08], [-15.963, 5.137, 19.118], [-17.782, 3.299, 19.561], [-16.145, 5.837, 16.382], [-18.212, 7.443, 16.052], [-16.317, 10.376, 18.481], [-18.18, 8.338, 18.517], [-16.096, 9.895, 15.767], [-14.223, 3.597, 15.259], [-11.874, 4.996, 18.892], [-14.01, 3.459, 18.004], [-12.03, 6.362, 16.602], [-9.901, 6.56, 13.792], [-7.624, 5.244, 14.706], [-3.303, 2.348, 13.912], [-0.186, -0.048, 13.849], [-12.222, 5.142, 14.523], [-7.919, 2.437, 13.886], [-4.714, -0.033, 13.898], [-16.317, 4.612, 14.138], [-12.622, 2.308, 13.753], [-9.56, 0.093, 14.041], [-6.215, -2.358, 13.747], [-17.603, 1.988, 13.881], [-14.257, 0.144, 13.755], [-11.03, -2.318, 13.85], [-2.419, -0.012, 12.412], [-7.431, 6.768, 12.443], [-16.663, -0.03, 12.396], [-13.408, -2.254, 12.419], [-12.201, 6.769, 12.376], [-8.871, 4.512, 12.386], [-5.648, 2.184, 12.391], [-8.654, -2.21, 12.48], [-13.693, 4.483, 12.397], [-10.328, 2.264, 12.439], [-7.149, -0.014, 12.499], [-18.435, 4.489, 12.422], [-15.223, 2.325, 12.467], [-11.838, -0.012, 12.449], [-3.271, 2.25, 11.065], [-12.489, -4.5, 11.065], [-17.545, 2.25, 11.065], [-14.274, 0.0, 11.065], [-4.758, 0.0, 11.065], [-9.813, 6.75, 11.065], [-6.542, 4.5, 11.065], [-9.516, 0.0, 11.065], [-6.245, -2.25, 11.065], [-11.3, 4.5, 11.065], [-8.029, 2.25, 11.065], [-11.003, -2.25, 11.065], [-16.058, 4.5, 11.065], [-12.787, 2.25, 11.065], [-16.653, 0.0, 9.689], [-13.382, -2.25, 9.689], [-18.437, 4.5, 9.689], [-15.166, 2.25, 9.689], [-5.65, 2.25, 9.689], [-2.379, 0.0, 9.689], [-7.434, 6.75, 9.689], [-10.408, 2.25, 9.689], [-7.137, 0.0, 9.689], [-12.192, 6.75, 9.689], [-8.921, 4.5, 9.689], [-11.895, 0.0, 9.689], [-8.624, -2.25, 9.689], [-13.679, 4.5, 9.689], [-17.545, 2.25, 8.265], [-14.274, 0.0, 8.265], [-11.003, -2.25, 8.265], [-16.058, 4.5, 8.265], [-6.542, 4.5, 8.265], [-3.271, 2.25, 8.265], [-12.489, -4.5, 8.265], [-11.3, 4.5, 8.265], [-8.029, 2.25, 8.265], [-4.758, 0.0, 8.265], [-9.813, 6.75, 8.265], [-12.787, 2.25, 8.265], [-9.516, 0.0, 8.265], [-6.245, -2.25, 8.265], [-18.437, 4.5, 7.02], [-15.166, 2.25, 7.02], [-11.895, 0.0, 7.02], [-8.624, -2.25, 7.02], [-7.434, 6.75, 7.02], [-16.653, 0.0, 7.02], [-13.382, -2.25, 7.02], [-12.192, 6.75, 7.02], [-8.921, 4.5, 7.02], [-5.65, 2.25, 7.02], [-2.379, 0.0, 7.02], [-13.679, 4.5, 7.02], [-10.408, 2.25, 7.02], [-7.137, 0.0, 7.02]]}}, {"contact_thickness": "7 planes", "contact_strains": [0.0228, -0.0214], "area_A2": 149.88, "weight": 0.5, "values": {"electron_barrier_eV": 0.831, "hole_barrier_eV": 0.714, "work_function_of_slab_underside_eV": 4.906, "vacuum_level_change_on_adding_sheet_eV": -0.497, "rigid_work_of_separation_J_per_m2": 3.338, "spacing_between_outer_planes_A": 1.355}, "largest_force_eV_per_A": 0.016, "structure_from_learned_potential": {"cell_A": [[-8.326, 9.0, 0.0], [-12.489, -4.5, 0.0], [0.0, 0.0, 28.14]], "symbols": ["Sn", "Sn", "Se", "Se", "Sn", "Sn", "Se", "Se", "Sn", "Sn", "Se", "Se", "Sn", "Sn", "Se", "Se", "Sn", "Sn", "Se", "Se", "Sn", "Sn", "Se", "Se", "Sn", "Sn", "Se", "Se", "Sn", "Sn", "Se", "Se", "Pd", "Pd", "Pd", "Pd", "Pd", "Pd", "Pd", "Pd", "Pd", "Pd", "Pd", "Pd", "Pd", "Pd", "Pd", "Pd", "Pd", "Pd", "Pd", "Pd", "Pd", "Pd", "Pd", "Pd", "Pd", "Pd", "Pd", "Pd", "Pd", "Pd", "Pd", "Pd", "Pd", "Pd", "Pd", "Pd", "Pd", "Pd", "Pd", "Pd", "Pd", "Pd", "Pd", "Pd", "Pd", "Pd", "Pd", "Pd", "Pd", "Pd", "Pd", "Pd", "Pd", "Pd", "Pd", "Pd", "Pd", "Pd", "Pd", "Pd", "Pd", "Pd", "Pd", "Pd", "Pd", "Pd", "Pd", "Pd", "Pd", "Pd", "Pd", "Pd", "Pd", "Pd", "Pd", "Pd", "Pd", "Pd", "Pd", "Pd", "Pd", "Pd", "Pd", "Pd", "Pd", "Pd", "Pd", "Pd", "Pd", "Pd", "Pd", "Pd", "Pd", "Pd", "Pd", "Pd", "Pd", "Pd"], "positions_A": [[-23.19, 11.938, 16.464], [-20.83, 14.391, 19.462], [-22.71, 12.378, 19.206], [-20.949, 14.886, 16.762], [-18.634, 7.839, 17.496], [-16.472, 9.31, 21.14], [-18.541, 7.651, 20.233], [-16.413, 10.1, 18.589], [-18.546, 11.714, 16.57], [-16.836, 14.684, 19.591], [-18.668, 12.707, 19.167], [-16.315, 15.023, 16.87], [-15.609, 8.723, 16.44], [-12.61, 9.676, 20.28], [-14.367, 7.706, 20.799], [-12.754, 10.52, 17.547], [-14.882, 12.1, 17.42], [-12.701, 14.836, 20.089], [-14.69, 12.932, 19.947], [-12.578, 14.591, 17.376], [-11.004, 8.213, 16.516], [-8.447, 9.861, 19.968], [-10.586, 8.105, 19.25], [-8.542, 10.714, 17.394], [-10.681, 12.514, 17.383], [-8.575, 14.883, 20.096], [-10.582, 12.921, 20.004], [-8.035, 14.399, 17.48], [-6.309, 8.468, 16.474], [-4.214, 10.016, 20.194], [-6.298, 8.317, 19.2], [-3.705, 10.683, 17.613], [-9.622, 6.563, 15.189], [-6.62, 4.613, 15.327], [-3.259, 2.255, 15.223], [-0.278, 0.094, 15.468], [-11.366, 4.569, 15.194], [-7.976, 2.232, 15.32], [-4.859, 0.115, 15.424], [-16.38, 4.787, 15.578], [-12.69, 2.184, 15.337], [-9.584, 0.004, 15.24], [-6.121, -2.335, 15.274], [-17.422, 2.189, 15.234], [-14.249, 0.042, 15.127], [-10.983, -2.385, 15.27], [-2.42, 0.001, 13.854], [-7.394, 6.767, 13.803], [-16.667, -0.01, 13.857], [-13.388, -2.251, 13.836], [-12.176, 6.774, 13.821], [-8.906, 4.441, 13.803], [-5.675, 2.306, 13.88], [-8.615, -2.218, 13.855], [-13.725, 4.48, 13.867], [-10.408, 2.24, 13.845], [-7.114, 0.013, 13.803], [-18.439, 4.492, 13.809], [-15.151, 2.265, 13.827], [-11.878, -0.039, 13.84], [-3.271, 2.25, 12.458], [-12.489, -4.5, 12.458], [-17.545, 2.25, 12.458], [-14.274, 0.0, 12.458], [-4.758, 0.0, 12.458], [-9.813, 6.75, 12.458], [-6.542, 4.5, 12.458], [-9.516, 0.0, 12.458], [-6.245, -2.25, 12.458], [-11.3, 4.5, 12.458], [-8.029, 2.25, 12.458], [-11.003, -2.25, 12.458], [-16.058, 4.5, 12.458], [-12.787, 2.25, 12.458], [-16.653, 0.0, 11.075], [-13.382, -2.25, 11.075], [-18.437, 4.5, 11.075], [-15.166, 2.25, 11.075], [-5.65, 2.25, 11.075], [-2.379, 0.0, 11.075], [-7.434, 6.75, 11.075], [-10.408, 2.25, 11.075], [-7.137, 0.0, 11.075], [-12.192, 6.75, 11.075], [-8.921, 4.5, 11.075], [-11.895, 0.0, 11.075], [-8.624, -2.25, 11.075], [-13.679, 4.5, 11.075], [-17.545, 2.25, 9.695], [-14.274, 0.0, 9.695], [-11.003, -2.25, 9.695], [-16.058, 4.5, 9.695], [-6.542, 4.5, 9.695], [-3.271, 2.25, 9.695], [-12.489, -4.5, 9.695], [-11.3, 4.5, 9.695], [-8.029, 2.25, 9.695], [-4.758, 0.0, 9.695], [-9.813, 6.75, 9.695], [-12.787, 2.25, 9.695], [-9.516, 0.0, 9.695], [-6.245, -2.25, 9.695], [-18.437, 4.5, 8.269], [-15.166, 2.25, 8.269], [-11.895, 0.0, 8.269], [-8.624, -2.25, 8.269], [-7.434, 6.75, 8.269], [-16.653, 0.0, 8.269], [-13.382, -2.25, 8.269], [-12.192, 6.75, 8.269], [-8.921, 4.5, 8.269], [-5.65, 2.25, 8.269], [-2.379, 0.0, 8.269], [-13.679, 4.5, 8.269], [-10.408, 2.25, 8.269], [-7.137, 0.0, 8.269], [-11.003, -2.25, 7.0], [-16.058, 4.5, 7.0], [-12.787, 2.25, 7.0], [-9.516, 0.0, 7.0], [-12.489, -4.5, 7.0], [-17.545, 2.25, 7.0], [-14.274, 0.0, 7.0], [-4.758, 0.0, 7.0], [-9.813, 6.75, 7.0], [-6.542, 4.5, 7.0], [-3.271, 2.25, 7.0], [-6.245, -2.25, 7.0], [-11.3, 4.5, 7.0], [-8.029, 2.25, 7.0]]}, "structure_after_dft": {"cell_A": [[-8.326, 9.0, 0.0], [-12.489, -4.5, 0.0], [0.0, 0.0, 28.14]], "symbols": ["Sn", "Sn", "Se", "Se", "Sn", "Sn", "Se", "Se", "Sn", "Sn", "Se", "Se", "Sn", "Sn", "Se", "Se", "Sn", "Sn", "Se", "Se", "Sn", "Sn", "Se", "Se", "Sn", "Sn", "Se", "Se", "Sn", "Sn", "Se", "Se", "Pd", "Pd", "Pd", "Pd", "Pd", "Pd", "Pd", "Pd", "Pd", "Pd", "Pd", "Pd", "Pd", "Pd", "Pd", "Pd", "Pd", "Pd", "Pd", "Pd", "Pd", "Pd", "Pd", "Pd", "Pd", "Pd", "Pd", "Pd", "Pd", "Pd", "Pd", "Pd", "Pd", "Pd", "Pd", "Pd", "Pd", "Pd", "Pd", "Pd", "Pd", "Pd", "Pd", "Pd", "Pd", "Pd", "Pd", "Pd", "Pd", "Pd", "Pd", "Pd", "Pd", "Pd", "Pd", "Pd", "Pd", "Pd", "Pd", "Pd", "Pd", "Pd", "Pd", "Pd", "Pd", "Pd", "Pd", "Pd", "Pd", "Pd", "Pd", "Pd", "Pd", "Pd", "Pd", "Pd", "Pd", "Pd", "Pd", "Pd", "Pd", "Pd", "Pd", "Pd", "Pd", "Pd", "Pd", "Pd", "Pd", "Pd", "Pd", "Pd", "Pd", "Pd", "Pd", "Pd", "Pd", "Pd"], "positions_A": [[-23.451, 12.639, 15.943], [-21.553, 14.19, 19.352], [-23.305, 12.187, 18.762], [-21.047, 14.815, 16.714], [-19.203, 7.786, 17.447], [-16.942, 9.359, 21.096], [-18.962, 7.643, 20.197], [-16.886, 9.992, 18.487], [-18.709, 11.578, 16.464], [-17.454, 14.461, 19.6], [-19.253, 12.535, 19.027], [-16.691, 14.821, 16.943], [-15.83, 8.494, 16.443], [-12.961, 9.609, 20.553], [-14.8, 7.772, 20.951], [-13.162, 10.31, 17.827], [-15.214, 11.912, 17.453], [-13.353, 14.864, 19.865], [-15.209, 12.816, 19.918], [-13.108, 14.381, 17.156], [-11.264, 8.107, 16.632], [-8.904, 9.457, 20.3], [-11.033, 7.94, 19.396], [-9.058, 10.848, 18.024], [-11.269, 12.383, 17.355], [-9.234, 14.798, 19.825], [-11.242, 12.934, 19.935], [-8.596, 14.256, 17.224], [-7.056, 8.317, 16.147], [-4.912, 9.921, 20.265], [-6.786, 8.298, 19.047], [-3.587, 10.749, 18.06], [-9.636, 6.819, 15.152], [-6.594, 4.588, 15.463], [-3.257, 2.151, 15.127], [-0.949, 0.664, 15.925], [-11.266, 4.648, 15.153], [-8.053, 2.181, 15.247], [-5.044, 0.128, 15.555], [-17.164, 5.241, 16.092], [-12.824, 2.352, 15.311], [-9.722, -0.043, 15.245], [-6.311, -2.543, 15.282], [-17.444, 2.438, 15.291], [-14.233, -0.035, 15.302], [-11.104, -2.437, 15.186], [-2.39, -0.02, 13.786], [-7.35, 6.764, 13.816], [-16.668, -0.011, 13.875], [-13.396, -2.232, 13.759], [-12.253, 6.824, 13.851], [-8.856, 4.492, 13.833], [-5.685, 2.294, 13.861], [-8.619, -2.227, 13.833], [-13.683, 4.461, 13.775], [-10.431, 2.249, 13.799], [-7.135, -0.009, 13.8], [-18.378, 4.511, 13.767], [-15.166, 2.188, 13.774], [-11.941, -0.012, 13.793], [-3.271, 2.25, 12.448], [-12.489, -4.5, 12.448], [-17.545, 2.25, 12.448], [-14.274, 0.0, 12.448], [-4.758, 0.0, 12.448], [-9.813, 6.75, 12.448], [-6.542, 4.5, 12.448], [-9.516, 0.0, 12.448], [-6.245, -2.25, 12.448], [-11.3, 4.5, 12.448], [-8.029, 2.25, 12.448], [-11.003, -2.25, 12.448], [-16.058, 4.5, 12.448], [-12.787, 2.25, 12.448], [-16.653, 0.0, 11.063], [-13.382, -2.25, 11.063], [-18.437, 4.5, 11.063], [-15.166, 2.25, 11.063], [-5.65, 2.25, 11.063], [-2.379, 0.0, 11.063], [-7.434, 6.75, 11.063], [-10.408, 2.25, 11.063], [-7.137, 0.0, 11.063], [-12.192, 6.75, 11.063], [-8.921, 4.5, 11.063], [-11.895, 0.0, 11.063], [-8.624, -2.25, 11.063], [-13.679, 4.5, 11.063], [-17.545, 2.25, 9.701], [-14.274, 0.0, 9.701], [-11.003, -2.25, 9.701], [-16.058, 4.5, 9.701], [-6.542, 4.5, 9.701], [-3.271, 2.25, 9.701], [-12.489, -4.5, 9.701], [-11.3, 4.5, 9.701], [-8.029, 2.25, 9.701], [-4.758, 0.0, 9.701], [-9.813, 6.75, 9.701], [-12.787, 2.25, 9.701], [-9.516, 0.0, 9.701], [-6.245, -2.25, 9.701], [-18.437, 4.5, 8.274], [-15.166, 2.25, 8.274], [-11.895, 0.0, 8.274], [-8.624, -2.25, 8.274], [-7.434, 6.75, 8.274], [-16.653, 0.0, 8.274], [-13.382, -2.25, 8.274], [-12.192, 6.75, 8.274], [-8.921, 4.5, 8.274], [-5.65, 2.25, 8.274], [-2.379, 0.0, 8.274], [-13.679, 4.5, 8.274], [-10.408, 2.25, 8.274], [-7.137, 0.0, 8.274], [-11.003, -2.25, 7.03], [-16.058, 4.5, 7.03], [-12.787, 2.25, 7.03], [-9.516, 0.0, 7.03], [-12.489, -4.5, 7.03], [-17.545, 2.25, 7.03], [-14.274, 0.0, 7.03], [-4.758, 0.0, 7.03], [-9.813, 6.75, 7.03], [-6.542, 4.5, 7.03], [-3.271, 2.25, 7.03], [-6.245, -2.25, 7.03], [-11.3, 4.5, 7.03], [-8.029, 2.25, 7.03]]}}], "notes_on_the_results": {"notes": ["in the first cell, the contact's top atoms have rearranged, by up to 1.33 Å over the learned potential's relaxation and DFT's, while the slab's underside was held flat, so the barriers and the step in the vacuum level include any change that this makes in the contact", "in the first cell, the atoms of the sheet's lowest plane lie from 0.59 to 2.07 Å over the contact's top plane, and the barriers are means over places that differ by up to 0.32 eV", "in the second cell, the contact's top atoms have rearranged, by up to 1.33 Å over the learned potential's relaxation and DFT's, while the slab's underside was held flat, so the barriers and the step in the vacuum level include any change that this makes in the contact", "in the second cell, the atoms of the sheet's lowest plane lie from 0.56 to 2.07 Å over the contact's top plane, and the barriers are means over places that differ by up to 0.33 eV", "a bond in the sheet has changed by over 10%, so the barriers only say where the free sheet's edges would lie"]}, "run_times": ["starting structure from the learned potential PET-MAD, 2 runs (116 to 130 atoms): 118 to 146 s each on 16 vCPUs (Intel Xeon).", "r²SCAN+rVV10 relaxation in our DFT code, 4 runs (116 to 130 atoms): 707 to 5,647 s each on 60 vCPUs (AMD EPYC, Intel Xeon).", "r²SCAN+rVV10 single point in our DFT code, 2 runs (116 to 130 atoms): 324 to 427 s each on 60 vCPUs (AMD EPYC).", "r²SCAN+rVV10 single points on the whole and its two parts in our DFT code, 2 runs (116 to 130 atoms): 475 to 529 s each on 60 vCPUs (AMD EPYC)."]}